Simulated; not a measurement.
{"formula": "CrPd6Sn", "space_group": "P4/mmm", "property": "altermagnetism and spin splitting", "method": {"name": "r²SCAN", "program": "dft", "known_error": "Its classing of a given order agreed with a second analysis for all 137 antiferromagnets in our tests, so it is as sure as the calculated order and structure."}, "notes": ["In the calculated order, spins are opposed in all of the Cr–Cr pairs at 3.97 Å and in none at 5.61 Å. The real crystal's pattern can be another.", "The values leave out spin–orbit coupling.", "The remaining notes are on the crystal's structure and ground state.", "r²SCAN puts the magnetic metals Cr, Fe and Co too low in energy beside many of their compounds, so one that has been made can seem unstable, most of all where that element is among its competing phases.", "r²SCAN can give a metal moments that are too large, or that the real one lacks, and can choose the wrong order."], "values": {"is_altermagnet": false, "largest_spin_moment_within_a_sphere_μB": 3.4}, "structure": {"cell": {"a": 3.968, "c": 7.826}, "sites": [["Cr", "1a", 0, 0, 0], ["Pd", "1c", 0.5, 0.5, 0], ["Pd", "1d", 0.5, 0.5, 0.5], ["Pd", "4i", 0, 0.5, 0.2442], ["Sn", "1b", 0, 0, 0.5]], "relaxed_in": "r²SCAN", "starting_structure": "a calculated one from the Alexandria database"}, "ground_state": {"method": "r²SCAN", "program": "dft", "energy_above_hull_meV_per_atom": 21, "magnetic_order": "antiferromagnetic"}, "notes_on_the_results": {"notes": ["It isn't an altermagnet, since a translation takes one spin's atoms to the other's, which makes the two spins' bands the same at every k-point. None of the orders that were searched is one."]}}